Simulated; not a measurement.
{"formula": "Zr5Fe4Au", "space_group": "P4/mmm", "property": "Bader charges", "method": {"name": "r²SCAN, with Bader's analysis of the density", "program": "our DFT code", "known_error": "In our tests on over 100 crystals, our DFT code's and VASP's mean charges of an element differed by 0.01 e in the median, and by about 0.3 e at most, in perchlorates, where our DFT code's match a calculation with all the electrons."}, "notes": ["Sites are numbered by element in the order of the structure's list, and are given only where an element's atoms differ by 0.05 e or more.", "A Bader charge is not an oxidation state: in a salt it's usually smaller, and in an alloy it also counts how the atoms share the space.", "Our own script averages the atoms' charges, and gives any maximum of the density on a bond between two like atoms of a non-metal or metalloid to those atoms.", "Electrons between the atoms, as in an electride, count as an atom's unless the density has a maximum there.", "The values leave out spin–orbit coupling.", "The remaining notes are on the crystal's structure and ground state.", "r²SCAN puts the magnetic metals Cr, Fe and Co too low in energy beside many of their compounds, so one that has been made can seem unstable, most of all where that element is among its competing phases.", "r²SCAN can give a metal moments that are too large, or that the real one lacks, and can choose the wrong order."], "values": {"mean_charges_e": {"Zr": 1.27, "Fe": -1.23, "Au": -1.44}, "charges_of_unlike_sites_e": {"Zr1": 1.21, "Zr2": 1.22, "Zr3": 1.36}, "mean_basin_volumes_Å3": {"Zr": 14.9, "Fe": 18.6, "Au": 24.6}}, "structure": {"cell": {"a": 3.238, "c": 16.561}, "sites": [["Zr", "1a", 0, 0, 0], ["Zr", "2g", 0, 0, 0.1935], ["Zr", "2g", 0, 0, 0.3847], ["Fe", "2h", 0.5, 0.5, 0.0963], ["Fe", "2h", 0.5, 0.5, 0.2929], ["Au", "1d", 0.5, 0.5, 0.5]], "relaxed_in": "r²SCAN", "starting_structure": "a guess, made by putting other elements into a known structure and scaling its cell"}, "ground_state": {"method": "r²SCAN", "program": "our DFT code", "energy_above_hull_meV_per_atom": 125, "magnetic_order": "antiferromagnetic"}, "run_times": {"this_property": ["Our DFT code, r²SCAN single point with Bader charges (20 atoms, 242 k-points, spin-polarised): 1.9 min on 16 vCPUs (AMD EPYC)."]}}